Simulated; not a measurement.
{"material": "amorphous In₄₁Si₂₄Sn₂₃Mg₁₂ oxide", "family": "amorphous oxide semiconductors", "design": {"base": "In", "second": "Mg", "second_percent": 12, "third": "Si", "third_percent": 24, "fourth": "Sn", "fourth_percent": 23}, "nominal_atomic_percent": {"In": 15.33, "Mg": 4.49, "O": 62.62, "Si": 8.97, "Sn": 8.6}, "method": "One cell of this glass, which learned potentials quenched from the melt and DFT then relaxed. One cell's values scatter about the glass's. Springs kept the hot anions from pairing. So fast a quench leaves more disorder than a real glass has, and the composition may really crystallise or unmix. VASP then calculated the cells in r²SCAN+rVV10 at one k-point, without spin. A cell counts as relaxed if no force is over 0.15 eV/Å. A learned potential proposes how the ions follow a strain or a field, and directions in which it slides are pinned. That can leave one cell's modulus a fifth too high. The moduli are Voigt's averages, an upper bound. Neighbours are counted within 1.32 times the cation's usual distance to its three nearest anions, and their means are over the cations. The mean bond length averages each kind of bond's median. The formation energy is from the elements' crystals and molecules, whose runs had their own cutoff and k-meshes, with no correction. The electrons' responses are plain r²SCAN's. The spectrum is of independent electrons on a finer mesh, with the empty bands raised by HSE06's shift. Tauc's line is fitted where α is 30,000 to 200,000 per cm, and no gap is given where it ends well below the cells' lowest transitions. The index is at 633 nm, from ε∞ in a finite field, with that spectrum's dispersion.", "check_against_measurements": {"summary": "Against measurements on dense films and bulk glasses of oxides and oxynitrides, this method's mean error, and its root-mean-square error in a change, were: density 1% low and 5% (45 cases); Young's modulus 18% low and 21% (29 cases); index 1% high and 3% (34 cases); dielectric constant κ 3% low and 37% (76 cases); Tauc gap 13% low and 23% (31 cases, and 1 with no value). Over amorphous materials of all sorts, they were 1% high and 2% for 50 bond lengths, and 1% high and 13% for 53 coordination numbers. No formation energy or thermal conductivity was compared.", "properties": {"density": {"bar": "met", "least_change_taken_as_resolved": "12%"}, "Young's modulus": {"bar": "missed, with an error in a change of 21% (23% among films), against a bar of 11% and 64% for predicting no change", "least_change_taken_as_resolved": "26%"}, "refractive index": {"bar": "missed, with an error in a change of 4.1% among films, against a bar of 3.5% and 19% for predicting no change", "least_change_taken_as_resolved": "7%"}, "dielectric constant κ": {"bar": "missed, with an error in a change of 37% (45% among films), against a bar of 15% and 90% for predicting no change", "least_change_taken_as_resolved": "57%"}, "mean bond length": {"bar": "missed, with an error in a change of 2.7% among films, against a bar of 2% and 22% for predicting no change", "least_change_taken_as_resolved": "4%"}, "mean coordination number": {"bar": "missed, with an error in a change of 13% (15% among films), against a bar of 10% and 69% for predicting no change", "least_change_taken_as_resolved": "17%"}}}, "atoms_in_the_cell": {"In": 16, "Mg": 5, "O": 65, "Si": 9, "Sn": 9}, "density_g_per_cm3": 5.553, "youngs_modulus_gpa": 99.226, "mean_coordination": 5.308, "mean_bond_length_angstrom": 2.034, "formation_energy_ev_per_atom": -2.19, "static_dielectric_constant": 14.72, "refractive_index": 1.931, "bulk_modulus_gpa": 102.317, "shear_modulus_gpa": 37.07, "electronic_dielectric_constant": 3.588, "hse06_gap_between_levels_at_gamma_ev": 2.768, "failures": [], "structure_from_the_learned_potential": {"cubic_cell_side_angstrom": 10.912, "positions_angstrom": {"In": [[0.308, 9.844, 8.946], [5.412, 9.217, 6.485], [2.202, 1.915, 9.089], [5.924, 5.778, 1.22], [0.712, 8.774, 3.232], [9.356, 6.565, 8.88], [1.174, 7.643, 0.309], [7.769, 0.226, 9.953], [4.339, 8.42, 3.435], [5.346, 2.001, 7.282], [4.978, 5.666, 7.375], [7.834, 7.413, 4.745], [10.575, 3.684, 7.673], [1.91, 6.882, 7.697], [2.883, 0.061, 1.478], [8.889, 8.199, 0.945]], "Mg": [[10.559, 6.346, 5.81], [5.716, 9.32, 1.007], [7.372, 3.38, 9.535], [4.996, 0.562, 4.097], [1.076, 4.207, 0.778]], "O": [[7.603, 7.254, 9.893], [6.335, 2.822, 5.527], [1.885, 3.028, 4.833], [5.356, 7.591, 1.859], [10.108, 0.065, 10.326], [2.046, 3.789, 2.35], [3.634, 7.03, 6.323], [3.849, 10.049, 5.03], [9.407, 4.916, 5.1], [9.936, 4.607, 2.302], [4.347, 1.908, 9.163], [8.021, 8.623, 2.981], [10.671, 7.55, 1.768], [3.326, 5.708, 8.706], [0.824, 10.219, 4.996], [0.126, 2.33, 9.157], [8.035, 6.35, 1.529], [5.154, 8.28, 10.11], [6.333, 2.017, 0.085], [7.919, 3.583, 3.564], [0.082, 5.817, 7.785], [8.793, 1.421, 1.919], [6.618, 0.953, 3.076], [0.815, 8.641, 7.139], [2.072, 9.087, 1.622], [3.782, 1.83, 0.905], [6.983, 9.632, 8.692], [10.281, 8.178, 9.974], [1.516, 5.838, 5.599], [8.929, 7.572, 6.635], [8.722, 2.139, 10.188], [4.606, 10.227, 2.44], [9.512, 10.474, 7.493], [3.825, 9.836, 7.664], [1.713, 3.317, 7.419], [5.971, 8.281, 4.788], [0.197, 2.243, 0.75], [4.806, 4.944, 10.648], [2.264, 10.897, 10.278], [8.68, 4.608, 8.157], [5.018, 10.749, 10.592], [9.044, 2.554, 6.498], [6.561, 5.522, 5.454], [10.286, 10.393, 2.596], [2.475, 7.706, 4.005], [6.171, 0.256, 6.088], [7.632, 9.926, 0.787], [8.719, 10.563, 4.971], [2.113, 8.292, 9.427], [1.399, 0.351, 7.814], [7.171, 1.482, 8.27], [2.354, 3.694, 10.193], [3.393, 1.54, 6.45], [4.004, 4.018, 6.213], [5.984, 7.489, 7.729], [10.4, 2.663, 3.981], [3.946, 5.628, 4.066], [10.256, 7.862, 4.55], [4.092, 2.393, 3.766], [7.755, 4.099, 0.616], [1.844, 1.198, 2.946], [2.253, 5.908, 0.301], [5.699, 4.07, 2.437], [10.022, 5.337, 10.737], [6.187, 4.029, 7.943]], "Si": [[2.697, 3.028, 6.194], [2.517, 2.704, 3.355], [9.462, 3.946, 3.752], [6.49, 8.156, 9.132], [2.853, 6.434, 4.959], [4.826, 1.489, 10.681], [10.226, 1.691, 10.388], [8.991, 5.119, 1.043], [3.249, 5.051, 10.226]], "Sn": [[2.365, 10.505, 6.272], [7.106, 2.617, 1.973], [3.65, 9.573, 9.589], [10.128, 9.283, 5.978], [10.76, 1.403, 2.546], [5.199, 4.097, 4.383], [8.114, 0.737, 6.602], [7.701, 4.113, 6.395], [8.195, 10.594, 2.913]]}}, "structure_relaxed_by_dft": {"cubic_cell_side_angstrom": 10.891, "positions_angstrom": {"In": [[0.309, 9.842, 8.945], [5.426, 9.199, 6.501], [2.191, 1.905, 9.062], [5.935, 5.768, 1.208], [0.704, 8.751, 3.219], [9.322, 6.593, 8.823], [1.157, 7.599, 0.304], [7.754, 0.231, 9.918], [4.342, 8.391, 3.458], [5.331, 1.992, 7.261], [4.962, 5.645, 7.349], [7.841, 7.39, 4.703], [10.555, 3.694, 7.673], [1.911, 6.872, 7.688], [2.874, 0.048, 1.475], [8.873, 8.195, 0.932]], "Mg": [[10.538, 6.331, 5.805], [5.711, 9.306, 1.024], [7.353, 3.412, 9.522], [4.995, 0.551, 4.096], [1.072, 4.209, 0.76]], "O": [[7.581, 7.232, 9.907], [6.338, 2.808, 5.519], [1.883, 3.019, 4.808], [5.35, 7.569, 1.868], [10.065, 0.074, 10.313], [2.038, 3.797, 2.338], [3.615, 7.01, 6.298], [3.851, 10.013, 5.031], [9.374, 4.915, 5.098], [9.927, 4.573, 2.313], [4.337, 1.896, 9.138], [8.005, 8.626, 2.962], [10.643, 7.525, 1.775], [3.323, 5.688, 8.682], [0.819, 10.202, 4.972], [0.119, 2.327, 9.137], [8.043, 6.349, 1.572], [5.132, 8.249, 10.118], [6.32, 2.009, 0.083], [7.89, 3.575, 3.557], [0.09, 5.815, 7.778], [8.785, 1.438, 1.896], [6.609, 0.957, 3.073], [0.829, 8.64, 7.117], [2.058, 9.059, 1.594], [3.763, 1.825, 0.91], [6.947, 9.597, 8.68], [10.251, 8.175, 9.949], [1.498, 5.804, 5.572], [8.914, 7.548, 6.653], [8.695, 2.163, 10.162], [4.598, 10.201, 2.446], [9.475, 10.45, 7.49], [3.82, 9.817, 7.664], [1.707, 3.319, 7.4], [5.983, 8.258, 4.801], [0.203, 2.249, 0.749], [4.823, 4.917, 10.613], [2.231, 10.867, 10.247], [8.655, 4.627, 8.153], [4.994, 10.722, 10.582], [9.037, 2.563, 6.496], [6.551, 5.512, 5.424], [10.279, 10.378, 2.572], [2.454, 7.689, 3.987], [6.168, 0.248, 6.06], [7.612, 9.921, 0.772], [8.724, 10.569, 4.948], [2.103, 8.258, 9.408], [1.373, 0.361, 7.781], [7.157, 1.474, 8.244], [2.357, 3.673, 10.167], [3.378, 1.527, 6.433], [4.005, 4.001, 6.194], [5.962, 7.449, 7.732], [10.355, 2.628, 4.012], [3.936, 5.609, 4.046], [10.209, 7.838, 4.545], [4.099, 2.387, 3.757], [7.744, 4.118, 0.615], [1.85, 1.197, 2.939], [2.263, 5.888, 0.297], [5.684, 4.061, 2.417], [10.04, 5.34, 10.733], [6.174, 4.019, 7.93]], "Si": [[2.686, 3.02, 6.172], [2.528, 2.705, 3.331], [9.437, 3.927, 3.763], [6.46, 8.121, 9.135], [2.832, 6.409, 4.933], [4.809, 1.489, 10.662], [10.193, 1.703, 10.374], [8.996, 5.12, 1.056], [3.26, 5.028, 10.202]], "Sn": [[2.358, 10.471, 6.261], [7.088, 2.613, 1.957], [3.629, 9.538, 9.586], [10.111, 9.274, 5.968], [10.748, 1.414, 2.543], [5.209, 4.089, 4.364], [8.105, 0.753, 6.574], [7.684, 4.114, 6.395], [8.191, 10.59, 2.893]]}}, "run_times": ["melt and quench on the learned potential PET-MAD-S 1.6 (with VASP's single points, to correct its pressure), 6 runs (96 to 104 atoms): 2,412 to 3,794 s each on 16 vCPUs (AMD EPYC).", "r²SCAN+rVV10 relaxation in VASP, 6 runs (96 to 104 atoms): 1,229 to 6,366 s each on 16 vCPUs (AMD EPYC).", "r²SCAN response to a field in VASP, 4 runs (96 to 104 atoms): 1,995 to 3,072 s each on 16 vCPUs (AMD EPYC).", "r²SCAN+rVV10 force constants in VASP, 4 runs (96 to 104 atoms): 692 to 1,119 s each on 16 vCPUs (AMD EPYC, Intel Xeon).", "r²SCAN+rVV10 elastic constants in VASP, 6 runs (96 to 104 atoms): 1,275 to 2,246 s each on 16 vCPUs (AMD EPYC, Intel Xeon).", "HSE06 levels in VASP, 4 runs (96 to 104 atoms): 214 to 324 s each on 16 vCPUs (AMD EPYC).", "r²SCAN optical spectrum in VASP, 4 runs (96 to 104 atoms): 1,355 to 2,183 s each on 16 vCPUs (AMD EPYC)."]}